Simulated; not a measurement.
{"formula": "RbMnPS4", "space_group": "I4/mcm", "property": "refractive index and optical absorption", "method": {"name": "r²SCAN+rVV10 by independent particles, moved to HSE06's gap, without excitons, local fields, phonons or spin–orbit coupling", "program": "dft", "known_error": "We have no test on magnets, and in our tests on 54 other crystals with direct gaps over 1.2 eV, it missed the refractive index measured below the gap by 3% on average."}, "notes": ["In a magnet one shift for all transitions is crude, and those within an ion's own shell, which colour many such crystals, are missing.", "The onsets share the error of HSE06's gap. In our tests on eight chalcogenides of divalent manganese, HSE06 missed the measured gap by 0.3 eV on average, and was about 1 eV too narrow in the one oxide.", "The remaining notes are on the crystal's structure and ground state.", "Without a U, the gap in r²SCAN+rVV10 of a compound with moments on an open d shell can be several times too narrow.", "r²SCAN+rVV10 can choose the wrong magnetic order, or give one to a crystal that really has none."], "caution": "The crystal's structure or ground state is in some doubt; see the notes after the results.", "structure": {"cell": {"a": 8.229, "c": 12.445}, "sites": [["Rb", "4a", 0, 0, 0.25], ["Mn", "4d", 0, 0.5, 0], ["P", "4b", 0, 0.5, 0.25], ["S", "16l", 0.1391, 0.6391, 0.1481]], "relaxed_in": "r²SCAN+rVV10", "starting_structure": "a calculated one from the Open Quantum Materials Database"}, "values": {"refractive_index_at_long_wavelengths": 1.92, "electronic_permittivity": 3.67, "refractive_index_at_589_nm": 1.98, "refractive_index_at_589_nm_by_polarisation": {"across c": 1.9, "along c": 2.13}, "birefringence_at_long_wavelengths": 0.193, "birefringence_at_589_nm": 0.225, "abbe_number": null, "onset_of_direct_absorption_at_1_per_μm_eV": 2.6, "onset_above_band_gap_eV": 0.16, "onset_of_direct_absorption_at_10_per_μm_eV": 4.38, "direct_absorption_at_589_nm_per_μm": 0, "efficiency_of_an_ideal_solar_cell_0.5_μm_thick_by_direct_absorption_percent": 6.4}, "ground_state": {"method": "r²SCAN+rVV10", "program": "dft", "energy_above_hull_meV_per_atom": 100, "magnetic_order": "antiferromagnetic"}, "notes_on_the_results": {"notes": ["Every transition is moved up by 1.16 eV, which makes the least direct gap 2.46 eV, as in HSE06. That is also its band gap, to within 0.02 eV.", "The transition across r²SCAN+rVV10's least direct gap is forbidden or nearly so: its Kane energy 2|p|²/m is under 0.01 eV. The first transition at that point whose mean Kane energy is 1 eV or more lies 2.41 eV higher.", "Up to 9 eV, the mean ε₂, smoothed by 0.1 eV, has 7 peaks, of which the lowest in energy and the most prominent are 0.22 at 2.7 eV, 1.2 at 4.5 eV, 3.8 at 6.3 eV and 5.1 at 7.0 eV.", "The mean index rises by 0.0856 from 656 to 486 nm, for an Abbe number of 11.4, which doesn't count, since the crystal absorbs at or near those wavelengths.", "Sunlight (AM1.5G) offers 6.9 mA/cm² above the band gap of 2.44 eV, of which a film 500 nm thick on a mirror, with no reflection at its front, absorbs 3.3. With only the radiative loss of a perfect absorber with that gap, a film's efficiency would be 6.4%.", "The remaining notes are on the crystal's structure and ground state.", "In rougher runs, whose k-points may differ, another magnetic order lies only 1.9 meV per Mn above the one that is given, and has a gap in r²SCAN+rVV10 that is about 0.4 eV narrower."]}, "run_times": {"this_property": ["HSE06 single point with band energies (28 atoms, 8 k-points, bands at 4 k-points, spin-polarised): 44 s on 32 vCPUs (Intel Xeon).", "r²SCAN+rVV10 single point with independent-particle optics (28 atoms, 64 k-points, 273 bands, k·p interpolation between the k-points, spin-polarised): 3.0 min on 16 vCPUs (Intel Xeon).", "r²SCAN+rVV10 single point with independent-particle optics (28 atoms, 64 k-points, 1 k-point for the optics, 64 empty bands, spin-polarised): 64 s on 16 vCPUs (Intel Xeon).", "Together these used 88 vCPU-minutes."]}}